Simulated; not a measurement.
{"case": "B in place of Ge or Si at the interface of Si₀.₇₅Ge₀.₂₅ on Si(001)", "method": "The results below are calculated by density functional theory, and not measured. Each follows the name of its functional. The learned potential PET-MAD relaxed 226 starting structures. From its lowest and displacements of the best, r²SCAN in our DFT code (PAW, 500 eV, Gaussian smearing of 0.1 eV) relaxed 24 to 0.02 eV/Å on a shifted 3×3 k-mesh, and gave the listed sites' values on 7×7. The cell keeps the clean superlattice's size. HSE06, also in our DFT code, ran on the whole cell at r²SCAN's structures. Its value is its difference from r²SCAN on 3×3, added to r²SCAN's. Taking that on 2×2 instead moves the energies and shifts that are given by up to 0.01 eV. For 4 of HSE06's sites our DFT code warned that a state with a gap or unpaired electrons might lie lower, which wasn't pursued. Band edges are the bulk crystal's in the same functional, placed in the cell by the potential at its atoms. For the lower density, only each region's lowest site, and any undistorted rival of a distorted one, were relaxed again by r²SCAN in a wider cell, with spin where they had it and values on 4×4. The meshes leave a change of under about 0.03 eV between the densities unresolved. A site has spin only where a moment is given. Nothing has spin–orbit coupling.", "check_against_measurements": "Eight partition energies, of B, P and As between Si or Ge and SiGe and of Be and Zn at junctions on GaAs and InP, were compared with values worked out from measured concentrations, after scaling to the measured alloy where that differed. r²SCAN had the preferred side right in all eight and missed them by 0.05 eV (root mean square), and HSE06 by 0.07 eV, against 0.12 eV for guessing no preference. Arsenic was tested only against Ge, and the values on Si are means over two ordered alloys, of which that with 25% Ge gave P no preference. No measurement tested the segregation energies to the interface itself, the shifts, the offsets, any interstitial, any other dopant or host, or any other sort of junction.", "numerical_checks": "In 13 cases at such junctions, r²SCAN single points in VASP came within 0.02 eV of our DFT code's for one segregation energy each and any shift, and a finer k-mesh moved those by up to 0.02 eV. A longer search found no lower site for that energy. In eight more, with Li, Na, Cu, Br, Tl, Pb, Sc and Cd, r²SCAN in VASP came within 0.03 eV.", "limits": "This is one ordered interface at 0 K, with one dopant atom in each cell. It has no steps, dislocations, vacancies, clusters or second phases, which can dominate a real sample, and nothing tests whether so much of the dopant would dissolve.", "interface": "Calculated figures here are r²SCAN's, unless another method is named. The cell is a coherent (001) superlattice of 27 Å of Si and 28 Å of Si₀.₇₅Ge₀.₂₅, in the diamond structure, at r²SCAN's lattice constant of Si (a = 5.444 Å). The Si₀.₇₅Ge₀.₂₅ is compressed by 0.9% in the plane. The Si₀.₇₅Ge₀.₂₅ is an ordered stand-in for the random alloy, in which every atom has one Ge and three Si neighbours. Its planes come in pairs, alternately of pure Si and half Ge, and it ends at both faces in one plane of pure Si. The atoms and the period were relaxed in r²SCAN from the ideal lattice's sites. No intermixed or stepped interface was tried, and there are no dislocations.", "definitions": "The segregation energy is that of the cell with B on the lowest site found at the interface, less that with it on the lowest found in one side's interior, both in place of Ge or Si. It is negative where the dopant prefers the interface, which reaches from about 3.6 Å under the boundary to 2.8 Å over it. The boundary is the height at which Si, below, meets Si₀.₇₅Ge₀.₂₅. The energies in sites count from that lowest site at the interface. Every cell is neutral and has one dopant, so in an interior too the dopants form a sheet. Its carriers can pass to the other side, 1 to 2 nm away, so that reference isn't a bulk crystal's at a set Fermi level. The shift is the rise that the dopant gives to the bands of Si₀.₇₅Ge₀.₂₅ against those of Si, from the electrostatic potential at each side's deep atoms, followed along its slope to the boundary. Only one of the cell's two interfaces is doped. An offset is the edge of Si₀.₇₅Ge₀.₂₅ less that of Si. B was also tried as an interstitial, with DFT only where the potential put that near the lowest. Sites that replace different atoms are compared at the chemical potentials that the crystals Si and Si₃Ge set.", "warnings": ["The alloy is one ordered arrangement. In r²SCAN two such alloys on Si departed from a steady trend with Ge by about 0.1 eV in the conduction offset and 0.06 eV in donors' energies, so smaller values needn't have a random alloy's sign."], "dopant_density_in_1e14_per_cm2": 1.69, "segregation_energy_eV": {"from the interior of Si": {"r2SCAN": -0.09, "HSE06": -0.11}, "from the interior of Si₀.₇₅Ge₀.₂₅": {"r2SCAN": 0.02, "HSE06": 0.03}}, "band_offset_shift_eV": {"r2SCAN": null, "HSE06": null}, "lowest_site_at_the_interface": {"relaxed_in": "r2SCAN", "place": "the second atomic layer of Si₀.₇₅Ge₀.₂₅", "sort": "in place of Si", "height_over_the_boundary_A": 2.1, "neighbours": "3 Si at 2.08 Å and 1 Ge at 2.14 Å", "replaces_atom": 87}, "partition_energy_eV": {"inside Si₀.₇₅Ge₀.₂₅ less inside Si": {"r2SCAN": -0.11, "HSE06": -0.13}}, "band_offsets_eV": {"r2SCAN": {"clean": {"valence": 0.17, "conduction": -0.06}}, "HSE06": {"clean": {"valence": 0.2, "conduction": -0.05}}}, "at_a_lower_density_in_r2SCAN": {"dopant_density_in_1e14_per_cm2": 0.84, "segregation_energy_eV": {"from the interior of Si": -0.08, "from the interior of Si₀.₇₅Ge₀.₂₅": 0.02}, "band_offset_shift_eV": null, "neighbours_at_the_interface": "3 Si at 2.07 to 2.08 Å and 1 Ge at 2.14 Å"}, "sites": [{"relaxed_in": "r2SCAN", "place": "the interior of Si", "sort": "in place of Si", "height_over_the_boundary_A": -14.3, "neighbours": "4 Si at 2.09 Å", "replaces_atom": 37, "counts_as_the_interface": false, "energy_eV": {"r2SCAN": 0.09, "HSE06": 0.11}}, {"relaxed_in": "r2SCAN", "place": "the sixth atomic layer of Si", "sort": "in place of Si", "height_over_the_boundary_A": -7.5, "neighbours": "4 Si at 2.09 Å", "replaces_atom": 57, "counts_as_the_interface": false, "energy_eV": {"r2SCAN": 0.08}}, {"relaxed_in": "r2SCAN", "place": "the third atomic layer of Si", "sort": "in place of Si", "height_over_the_boundary_A": -3.4, "neighbours": "4 Si at 2.09 Å", "replaces_atom": 69, "counts_as_the_interface": true, "energy_eV": {"r2SCAN": 0.04}, "band_offset_shift_eV": {"r2SCAN": null}}, {"relaxed_in": "r2SCAN", "place": "the second atomic layer of Si", "sort": "in place of Si", "height_over_the_boundary_A": -2.0, "neighbours": "4 Si at 2.09 to 2.10 Å", "replaces_atom": 73, "counts_as_the_interface": true, "energy_eV": {"r2SCAN": 0.03}, "band_offset_shift_eV": {"r2SCAN": null}}, {"relaxed_in": "r2SCAN", "place": "the first atomic layer of Si", "sort": "in place of Si", "height_over_the_boundary_A": -0.7, "neighbours": "4 Si at 2.09 to 2.10 Å", "replaces_atom": 77, "counts_as_the_interface": true, "energy_eV": {"r2SCAN": 0.03, "HSE06": 0.04}, "band_offset_shift_eV": {"r2SCAN": null, "HSE06": null}}, {"relaxed_in": "r2SCAN", "place": "the second atomic layer of Si₀.₇₅Ge₀.₂₅", "sort": "in place of Si", "height_over_the_boundary_A": 2.1, "neighbours": "3 Si at 2.08 Å and 1 Ge at 2.14 Å", "replaces_atom": 87, "counts_as_the_interface": true, "energy_eV": {"r2SCAN": 0.0, "HSE06": 0.0}, "band_offset_shift_eV": {"r2SCAN": null, "HSE06": null}}, {"relaxed_in": "r2SCAN", "place": "the interior of Si₀.₇₅Ge₀.₂₅", "sort": "in place of Si", "height_over_the_boundary_A": 11.7, "neighbours": "3 Si at 2.09 Å and 1 Ge at 2.15 Å", "replaces_atom": 113, "counts_as_the_interface": false, "energy_eV": {"r2SCAN": -0.01}}, {"relaxed_in": "r2SCAN", "place": "the interior of Si₀.₇₅Ge₀.₂₅", "sort": "in place of Si", "height_over_the_boundary_A": 13.1, "neighbours": "3 Si at 2.08 to 2.09 Å and 1 Ge at 2.14 Å", "replaces_atom": 119, "counts_as_the_interface": false, "energy_eV": {"r2SCAN": -0.02, "HSE06": -0.03}}], "change_in_an_electrons_potential_energy": {"about": "In r²SCAN, with the dopant on that lowest site: the median over the other atoms in slices of 4 Å, against the deep atoms of Si.", "height_over_the_boundary_A": [-26, -22, -18, -14, -10, -6, -2, 2, 6, 10, 15, 18, 21, 26], "eV": [-0.06, -0.05, -0.03, -0.01, 0.02, 0.08, 0.2, 0.28, 0.13, -0.02, -0.07, -0.08, -0.08, -0.07]}, "why_null": ["For r²SCAN's shift, HSE06's shift, the lower density's shift and a shift in sites: the doped cell has a partly filled band or bent bands, so that the shift depends on where it's read."], "structures": {"about": "Cartesian positions in Å, both relaxed in r²SCAN. The doped one has the lowest site at the interface, and began from PET-MAD's relaxed structure. Atoms count from 1.", "cell": [[7.6995, 0.0, 0.0], [0.0, 7.6995, 0.0], [0.0, 0.0, 54.8742]], "boundary_z": 27.24, "clean": ["Si 3.846 1.933 0.700", "Si -0.004 5.783 0.701", "Si 3.846 5.768 0.700", "Si -0.004 1.918 0.701", "Si 0.004 0.001 2.069", "Si 3.854 3.850 2.068", "Si 3.840 0.001 2.056", "Si -0.010 3.850 2.056", "Si 1.925 0.001 3.429", "Si 5.775 3.850 3.429", "Si 5.769 0.001 3.417", "Si 1.920 3.850 3.417", "Si 1.923 1.928 4.784", "Si 5.772 5.778 4.784", "Si 1.923 5.772 4.784", "Si 5.773 1.923 4.784", "Si 3.848 1.926 6.145", "Si -0.002 5.776 6.145", "Si 3.848 5.774 6.145", "Si -0.002 1.924 6.145", "Si -0.001 0.000 7.507", "Si 3.849 3.850 7.507", "Si 3.847 0.000 7.505", "Si -0.003 3.850 7.505", "Si 1.924 0.000 8.868", "Si 5.773 3.850 8.868", "Si 5.773 0.000 8.866", "Si 1.923 3.850 8.866", "Si 1.923 1.925 10.228", "Si 5.774 5.775 10.228", "Si 1.924 5.774 10.228", "Si 5.773 1.925 10.228", "Si 3.849 1.925 11.589", "Si -0.001 5.775 11.589", "Si 3.849 5.774 11.589", "Si -0.001 1.925 11.589", "Si -0.001 0.000 12.950", "Si 3.849 3.850 12.950", "Si 3.849 0.000 12.950", "Si -0.001 3.850 12.950", "Si 1.924 0.000 14.311", "Si 5.774 3.850 14.311", "Si 5.774 0.000 14.311", "Si 1.924 3.850 14.311", "Si 1.925 1.925 15.672", "Si 5.774 5.775 15.672", "Si 1.924 5.775 15.672", "Si 5.774 1.925 15.671", "Si 3.850 1.925 17.033", "Si 0.000 5.774 17.033", "Si 3.849 5.775 17.033", "Si 0.000 1.926 17.032", "Si 0.000 0.000 18.393", "Si 3.849 3.850 18.392", "Si 3.850 0.000 18.395", "Si 0.001 3.850 18.394", "Si 1.924 0.001 19.754", "Si 5.774 3.850 19.753", "Si 5.776 0.000 19.755", "Si 1.926 3.850 19.755", "Si 1.926 1.924 21.116", "Si 5.776 5.774 21.115", "Si 1.926 5.776 21.115", "Si 5.775 1.927 21.115", "Si 3.851 1.923 22.476", "Si 0.001 5.772 22.476", "Si 3.851 5.778 22.476", "Si 0.001 1.928 22.476", "Si -0.001 0.001 23.831", "Si 3.849 3.851 23.831", "Si 3.854 0.001 23.844", "Si 0.005 3.851 23.844", "Si 1.919 0.001 25.192", "Si 5.769 3.850 25.192", "Si 5.784 0.001 25.205", "Si 1.934 3.850 25.205", "Si 1.928 1.918 26.560", "Si 5.777 5.768 26.560", "Si 1.928 5.782 26.560", "Si 5.777 1.933 26.560", "Si 3.853 1.898 27.918", "Si 0.003 5.748 27.918", "Si 3.853 5.802 27.918", "Si 0.003 1.952 27.918", "Ge -0.027 0.001 29.292", "Ge 3.822 3.850 29.292", "Si 3.879 0.001 29.307", "Si 0.029 3.850 29.307", "Ge 1.944 0.000 30.704", "Ge 5.794 3.849 30.704", "Si 5.760 0.000 30.717", "Si 1.910 3.850 30.717", "Si 1.927 1.941 32.093", "Si 5.776 5.791 32.093", "Si 1.927 5.758 32.093", "Si 5.776 1.908 32.093", "Si 3.851 1.904 33.449", "Si 0.002 5.754 33.448", "Si 3.851 5.795 33.448", "Si 0.002 1.945 33.448", "Ge -0.022 0.000 34.829", "Ge 3.828 3.850 34.829", "Si 3.871 0.000 34.832", "Si 0.022 3.849 34.832", "Ge 1.947 -0.001 36.241", "Ge 5.796 3.849 36.241", "Si 5.756 -0.001 36.242", "Si 1.907 3.849 36.242", "Si 1.925 1.943 37.624", "Si 5.775 5.793 37.624", "Si 1.925 5.755 37.624", "Si 5.775 1.905 37.624", "Si 3.850 1.905 38.979", "Si 0.000 5.754 38.980", "Si 3.850 5.794 38.980", "Si 0.000 1.944 38.980", "Ge -0.022 0.000 40.361", "Ge 3.828 3.849 40.361", "Si 3.869 0.000 40.362", "Si 0.018 3.849 40.363", "Ge 1.946 0.000 41.774", "Ge 5.795 3.850 41.773", "Si 5.754 -0.001 41.772", "Si 1.904 3.850 41.772", "Si 1.923 1.944 43.155", "Si 5.773 5.794 43.155", "Si 1.923 5.755 43.155", "Si 5.773 1.905 43.155", "Si 3.848 1.905 44.511", "Si -0.002 5.756 44.510", "Si 3.848 5.793 44.510", "Si -0.002 1.943 44.511", "Ge -0.023 -0.001 45.893", "Ge 3.827 3.850 45.893", "Si 3.866 -0.001 45.892", "Si 0.017 3.850 45.892", "Ge 1.945 0.000 47.306", "Ge 5.795 3.850 47.306", "Si 5.752 0.000 47.302", "Si 1.901 3.849 47.302", "Si 1.922 1.945 48.687", "Si 5.772 5.795 48.686", "Si 1.922 5.754 48.686", "Si 5.772 1.904 48.686", "Si 3.847 1.909 50.042", "Si -0.003 5.758 50.042", "Si 3.847 5.791 50.042", "Si -0.003 1.941 50.041", "Ge -0.020 0.000 51.430", "Ge 3.830 3.850 51.430", "Si 3.864 0.000 51.417", "Si 0.014 3.850 51.418", "Ge 1.952 0.001 52.843", "Ge 5.801 3.850 52.842", "Si 5.745 0.000 52.828", "Si 1.895 3.850 52.828", "Si 1.921 1.952 54.216", "Si 5.771 5.802 54.217", "Si 1.921 5.748 54.217", "Si 5.771 1.899 54.217"], "doped": ["Si 3.840 1.928 0.686", "Si -0.009 5.778 0.686", "Si 3.840 5.763 0.686", "Si -0.009 1.913 0.686", "Si -0.001 -0.004 2.059", "Si 3.849 3.846 2.059", "Si 3.835 -0.004 2.046", "Si -0.015 3.846 2.046", "Si 1.920 -0.004 3.425", "Si 5.770 3.846 3.425", "Si 5.764 -0.004 3.413", "Si 1.914 3.846 3.413", "Si 1.918 1.923 4.785", "Si 5.768 5.773 4.785", "Si 1.918 5.768 4.785", "Si 5.768 1.918 4.785", "Si 3.843 1.922 6.151", "Si -0.006 5.772 6.151", "Si 3.843 5.769 6.151", "Si -0.006 1.920 6.151", "Si -0.004 -0.004 7.518", "Si 3.845 3.846 7.518", "Si 3.843 -0.004 7.517", "Si -0.007 3.846 7.516", "Si 1.920 -0.004 8.884", "Si 5.770 3.846 8.884", "Si 5.769 -0.004 8.882", "Si 1.919 3.846 8.882", "Si 1.920 1.921 10.249", "Si 5.771 5.771 10.249", "Si 1.920 5.770 10.249", "Si 5.771 1.921 10.249", "Si 3.846 1.921 11.615", "Si -0.004 5.770 11.616", "Si 3.846 5.770 11.615", "Si -0.004 1.921 11.616", "Si -0.003 -0.004 12.981", "Si 3.847 3.846 12.981", "Si 3.847 -0.004 12.980", "Si -0.003 3.846 12.983", "Si 1.923 -0.004 14.346", "Si 5.771 3.846 14.349", "Si 5.771 -0.004 14.346", "Si 1.923 3.846 14.349", "Si 1.924 1.919 15.714", "Si 5.772 5.772 15.713", "Si 1.924 5.772 15.714", "Si 5.772 1.919 15.714", "Si 3.848 1.918 17.082", "Si -0.002 5.771 17.077", "Si 3.848 5.773 17.082", "Si -0.002 1.920 17.077", "Si -0.001 -0.004 18.444", "Si 3.849 3.846 18.443", "Si 3.849 -0.004 18.456", "Si 0.000 3.846 18.441", "Si 1.918 -0.004 19.817", "Si 5.775 3.846 19.806", "Si 5.781 -0.004 19.819", "Si 1.924 3.846 19.807", "Si 1.920 1.926 21.179", "Si 5.781 5.764 21.179", "Si 1.920 5.765 21.179", "Si 5.781 1.927 21.179", "Si 3.851 1.921 22.534", "Si 0.001 5.753 22.557", "Si 3.851 5.770 22.534", "Si 0.001 1.937 22.557", "Si 0.000 -0.004 23.891", "Si 3.849 3.846 23.896", "Si 3.854 -0.004 23.896", "Si 0.004 3.845 23.964", "Si 1.922 -0.004 25.247", "Si 5.739 3.845 25.297", "Si 5.782 -0.004 25.257", "Si 1.965 3.846 25.309", "Si 1.975 1.891 26.643", "Si 5.732 5.788 26.641", "Si 1.974 5.801 26.643", "Si 5.732 1.903 26.642", "Si 3.856 1.701 28.084", "Si 0.003 5.761 27.928", "Si 3.856 5.989 28.084", "Si 0.003 1.930 27.927", "Ge -0.033 -0.004 29.320", "Ge 3.818 3.845 29.239", "B 3.884 -0.005 29.281", "Si 0.023 3.845 29.294", "Ge 2.129 -0.004 30.513", "Ge 5.773 3.845 30.672", "Si 5.559 -0.004 30.515", "Si 1.922 3.845 30.682", "Si 1.939 1.892 31.988", "Si 5.741 5.837 31.982", "Si 1.939 5.799 31.988", "Si 5.741 1.853 31.983", "Si 3.842 1.898 33.371", "Si -0.011 5.783 33.320", "Si 3.842 5.793 33.371", "Si -0.011 1.907 33.320", "Ge -0.032 -0.005 34.746", "Ge 3.819 3.845 34.748", "Si 3.862 -0.005 34.758", "Si 0.010 3.845 34.687", "Ge 1.934 -0.004 36.163", "Ge 5.802 3.846 36.139", "Si 5.750 -0.004 36.165", "Si 1.881 3.845 36.138", "Si 1.909 1.946 37.539", "Si 5.771 5.783 37.541", "Si 1.909 5.745 37.539", "Si 5.771 1.908 37.541", "Si 3.840 1.908 38.896", "Si -0.009 5.749 38.907", "Si 3.840 5.784 38.896", "Si -0.009 1.943 38.907", "Ge -0.031 -0.004 40.291", "Ge 3.819 3.845 40.291", "Si 3.859 -0.004 40.280", "Si 0.010 3.846 40.296", "Ge 1.940 -0.004 41.704", "Ge 5.785 3.846 41.709", "Si 5.743 -0.004 41.702", "Si 1.897 3.846 41.709", "Si 1.917 1.939 43.094", "Si 5.764 5.792 43.093", "Si 1.917 5.753 43.094", "Si 5.764 1.900 43.093", "Si 3.840 1.901 44.456", "Si -0.010 5.753 44.453", "Si 3.840 5.790 44.456", "Si -0.010 1.938 44.453", "Ge -0.030 -0.004 45.843", "Ge 3.820 3.846 45.843", "Si 3.859 -0.004 45.843", "Si 0.009 3.846 45.839", "Ge 1.938 -0.004 47.261", "Ge 5.789 3.846 47.259", "Si 5.745 -0.004 47.257", "Si 1.894 3.846 47.256", "Si 1.915 1.942 48.645", "Si 5.765 5.791 48.646", "Si 1.915 5.750 48.645", "Si 5.765 1.900 48.646", "Si 3.840 1.905 50.006", "Si -0.009 5.754 50.007", "Si 3.840 5.786 50.006", "Si -0.009 1.937 50.007", "Ge -0.027 -0.004 51.400", "Ge 3.823 3.846 51.400", "Si 3.857 -0.004 51.387", "Si 0.007 3.846 51.388", "Ge 1.945 -0.004 52.817", "Ge 5.795 3.846 52.818", "Si 5.739 -0.004 52.803", "Si 1.889 3.846 52.803", "Si 1.915 1.947 54.197", "Si 5.765 5.797 54.197", "Si 1.915 5.744 54.197", "Si 5.765 1.894 54.197"]}, "run_times": ["r²SCAN relaxation in our DFT code, 29 runs (160 to 320 atoms): 84 to 243 s each on 16 vCPUs (AMD EPYC).", "search of the dopant's sites with the learned potential PET-MAD (160 atoms): 343 s on 16 vCPUs (Intel Xeon).", "r²SCAN single point in our DFT code, 29 runs (2 to 160 atoms): 4 to 471 s each on 16 vCPUs (AMD EPYC).", "run in our DFT code that needed a larger machine (160 atoms): 154 s on 16 vCPUs (AMD EPYC).", "HSE06 single point in our DFT code (160 atoms): 221 s on 60 vCPUs (Intel Xeon).", "HSE06 single point in our DFT code, 4 runs (160 atoms): 124 to 166 s each on 32 vCPUs (AMD EPYC).", "HSE06 single point in our DFT code, 5 runs (160 atoms): 103 to 115 s each on 16 vCPUs (AMD EPYC).", "r²SCAN single point in our DFT code (320 atoms): 322 s on 60 vCPUs (Intel Xeon).", "r²SCAN single point in our DFT code, 3 runs (320 atoms): 310 to 323 s each on 32 vCPUs (AMD EPYC).", "r²SCAN band edges of a bulk crystal in our DFT code, 4 runs (2 to 8 atoms): 4 to 18 s each on 16 vCPUs (AMD EPYC).", "HSE06 band edges of a bulk crystal in our DFT code, 2 runs (2 to 8 atoms): 6 to 17 s each on 16 vCPUs (AMD EPYC)."]}